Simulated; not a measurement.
{"formula": "Bi", "space_group": "C2/m", "property": "surface energy and work function", "of": {"face": "(0 0 1)", "termination": "Bi, with Bi at 0.77 Å beneath it as cut"}, "method": {"name": "r²SCAN+rVV10 on a slab", "program": "dft", "known_error": "In our r²SCAN tests, work functions were 0.2 eV too low on average and up to 0.7 (37 faces of 16 crystals), and five elements' mean surface energies within 21% of measurement; compounds' are untested."}, "notes": ["The surface stress is rough: in our test on one face of a metal, it went from 0.8 to 1.9 N/m with the mesh and the thickness.", "The cut breaks 9.5 Bi–Bi (3.32 Å) bonds per nm², besides 4.7 Bi–Bi (3.58 Å) contacts, for the two new faces together.", "The slab is bare and stoichiometric. A learned potential (PET-OMat) chose its cut and starting positions, from which r²SCAN+rVV10 relaxed it. A reconstruction may have been missed, and no other thickness was tried.", "The values leave out spin–orbit coupling."], "caution": "Some of these results are doubtful; see the notes after them.", "structure": {"cell": {"a": 6.79, "b": 6.233, "c": 3.318, "beta": 109.23}, "sites": [["Bi", "4i", 0.2411, 0, 0.1223]], "relaxed_in": "r²SCAN+rVV10", "starting_structure": "a calculated one from the Materials Project", "slab": {"atoms": 10, "thickness_A": 15.7, "surface_cell": {"a": 4.61, "b": 4.61, "gamma": 94.9}}}, "values": {"surface_energy_J_per_m2": 0.38, "work_function_eV": 4.05, "tensile_surface_stress_averaged_over_directions_N_per_m": 0.1, "outer_atoms_move_out_from_slab_middle_A": {"Bi": -0.01}}, "measured": ["Measured on Bi (phase not stated): mean surface energy 0.55 J/m² (523 K, approximate value).", "Measured on Bi (phase not stated): mean surface energy 0.5 J/m² (513 K).", "Measured on Bi (phase not stated): mean surface energy 0.501 J/m² (509 to 518 K).", "Measured on Bi (R-3m): work function 4.4 eV (average over several experimental determinations).", "Measured on Bi (R-3m): work function 4.4 eV (average of many determinations)."], "ground_state": {"method": "r²SCAN+rVV10", "program": "dft", "energy_above_hull_meV_per_atom": 66, "magnetic_order": "none"}, "notes_on_the_results": {"notes": ["The atoms of so soft a crystal can stay where the learned potential left them, with forces under the limit, so the outer atoms' moves are unsure.", "The remaining notes are on the crystal's structure and ground state.", "Started from a learned potential's guess instead, DFT relaxes the crystal into another form, with space group Pm-3m and 33.80 Å³ per atom, which is 13 meV per atom lower.", "Another structure of this formula, a measured one (COD 9009658) in space group R-3m, lies 66 meV per atom below the crystal."]}, "run_times": {"this_property": ["The learned potential PET-OMat, first guess at the structure, which DFT may not use (2 atoms): 29 s on 4 vCPUs (AMD EPYC).", "The learned potential PET-OMat, screening and relaxations of candidate slabs, 3 runs (at most 112 atoms): from 36 s (1 face) to 94 s (12 faces) on 16 vCPUs (AMD EPYC), summing to 2.9 min.", "r²SCAN+rVV10 relaxation in a fixed cell, 3 runs (cell with vacuum): from 22 s (10 atoms, 64 k-points, 6 steps) to 78 s (8 atoms, 88 k-points, 10 steps) on 16 vCPUs (Intel Xeon), summing to 2.6 min.", "r²SCAN+rVV10 single point, 3 runs (cell with vacuum): from 14 s (10 atoms, 144 k-points) to 31 s (8 atoms, 204 k-points) on 16 vCPUs (Intel Xeon), summing to 62 s.", "r²SCAN+rVV10 single point, 3 runs (2 atoms): from 32 s (3,024 k-points) to 56 s (3,213 k-points) on 4 vCPUs (Intel Xeon), summing to 2.4 min.", "Together these used 1.9 vCPU-hours.", "These runs were for 3 cuts of its faces together."]}}